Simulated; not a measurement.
{"material": "Au/Mo", "family": "boundaries between two metals", "design": {"metal": "Au", "partner": "Mo"}, "subject": "The boundary between the closest-packed planes of two metals", "method": "The DFT code: r²SCAN with PAW at 420 eV and Gaussian smearing of 0.2 eV, extrapolated to none, with Fe, Co and Ni ferromagnetic. A periodic stack has five closest-packed layers of each metal, in the smallest cell of any rotation that matches within 3%, or else 5%. The learned potential PET-OMat picks the best of 16 translations and sets the stack's period, and DFT then relaxes the atoms. Co is fcc. The clean faces are slabs of eight layers.", "check_against_measurements": {"summary": "Seven pairs were compared with values from hot multilayers and particles: Ag/Ni (0.76 J/m² for epitaxial layers, Josell 1993, or 0.44, Lewis 2000, while ours is turned by 30°), Ag/Co and Ag/Fe (An 2002 and 2003), Al/Pb (Shi 2002), Cu/Co (Watanabe 2008), Cu/Fe (0.52 to 3.3, Monzen 2002 and others) and Cu/Mo (only the geometric mean of an estimate of 0.5 to 2.0, Yeom 2024). The change between two pairs was 0.19 J/m² off, against 0.51 for predicting no change, but for the two pairs that were measured lowest, ours were 4.0 and 2.1 times the values for the same planes. No pair with Au or an hcp metal was checked, and nor was the work of separation.", "properties": {"energy of the boundary between the two metals": {"bar": "missed, with an error of 0.58 in the logarithm of the ratio between two pairs, against a bar of 0.45 and 1.07 for predicting no change, though it met an easier bar of 0.30 J/m² in their difference", "least_change_taken_as_resolved": "0.3 J/m²"}}}, "limits": "The boundary is abrupt, clean and at 0 K, and whether the two metals would mix or react there isn't tested. Its rotation is the one that gives a small cell, which needn't be the lowest in energy, and a real film may choose another. The result is the mean of the stack's two boundaries.", "values": [{"property": "energy of the boundary between the two metals", "value": 0.828, "unit": "J/m²"}, {"property": "work of separation", "value": 3.086, "unit": "J/m²"}], "report": "Au is fcc, with neighbours 2.916 Å apart in its (111) plane, whose clean face costs 0.87 J/m².\nMo is bcc, with neighbours 2.729 Å apart in its (110) plane, whose clean face costs 3.04 J/m².\nThe joint's cell sets 13 Au against 14 Mo in each of five layers. To fit, their closest-packed rows are turned 0° apart, and they share a mismatch of 2.8%. The learned potential PET-OMat found and first relaxed its structure, and r²SCAN in the DFT code relaxed its atoms further if its forces asked for that. The stack's period is the potential's, and DFT's stress corrects the energy for it.\nAt 0 K the boundary costs 0.83 J/m² over the equally strained crystals. Parting it into the two unstrained, clean faces takes 3.09 J/m².", "cells": [{"cell": "periodic stack of the two metals", "k_mesh": [5, 3, 2], "energy_eV": -1203349.186778321, "stress_GPa": [[0.1397, -0.5438, -0.0891], [-0.5438, -1.0089, 0.1758], [-0.0891, 0.1758, -0.292]], "total_site_moment_bohr_magnetons": 0.0, "start_made_by": "relaxation in the learned potential PET-OMat", "start_angstrom": {"symbols": ["Au", "Au", "Au", "Au", "Au", "Au", "Au", "Au", "Au", "Au", "Au", "Au", "Au", "Au", "Au", "Au", "Au", "Au", "Au", "Au", "Au", "Au", "Au", "Au", "Au", "Au", "Au", "Au", "Au", "Au", "Au", "Au", "Au", "Au", "Au", "Au", "Au", "Au", "Au", "Au", "Au", "Au", "Au", "Au", "Au", "Au", "Au", "Au", "Au", "Au", "Au", "Au", "Au", "Au", "Au", "Au", "Au", "Au", "Au", "Au", "Au", "Au", "Au", "Au", "Au", "Mo", "Mo", "Mo", "Mo", "Mo", "Mo", "Mo", "Mo", "Mo", "Mo", "Mo", "Mo", "Mo", "Mo", "Mo", "Mo", "Mo", "Mo", "Mo", "Mo", "Mo", "Mo", "Mo", "Mo", "Mo", "Mo", "Mo", "Mo", "Mo", "Mo", "Mo", "Mo", "Mo", "Mo", "Mo", "Mo", "Mo", "Mo", "Mo", "Mo", "Mo", "Mo", "Mo", "Mo", "Mo", "Mo", "Mo", "Mo", "Mo", "Mo", "Mo", "Mo", "Mo", "Mo", "Mo", "Mo", "Mo", "Mo", "Mo", "Mo", "Mo", "Mo", "Mo", "Mo", "Mo", "Mo", "Mo", "Mo", "Mo", "Mo"], "cell": [[7.717223, 0.0, 0.0], [2.664263, 12.572344, 0.0], [0.689845, -1.855631, 23.107435]], "positions": [[8.289703, 10.457421, 0.091541], [7.749904, 8.897783, 2.453102], [7.084024, 7.347752, 4.755365], [8.208264, 10.615969, 7.249803], [7.491265, 9.093012, 9.627185], [9.039838, 7.602292, -0.082095], [8.26614, 6.03198, 2.24744], [7.587068, 4.474537, 4.602484], [8.625272, 7.70525, 7.201872], [7.870533, 6.140821, 9.53365], [5.41973, 11.398618, 0.101997], [4.973507, 9.851771, 2.495045], [4.349322, 8.301516, 4.823528], [5.473186, 11.592419, 7.213931], [4.834993, 10.088203, 9.621065], [6.276999, 8.551148, -0.034077], [5.543694, 6.992148, 2.304978], [4.839305, 5.437765, 4.62757], [5.909814, 8.667363, 7.248805], [5.128109, 7.098184, 9.57887], [6.696063, 5.619088, -0.141067], [5.966292, 4.086835, 2.227501], [5.40391, 2.534394, 4.650003], [6.404061, 5.796374, 7.052228], [5.825568, 4.234325, 9.407493], [6.971923, 2.635325, -0.097188], [6.515253, 1.160362, 2.365253], [6.08204, -0.403732, 4.816887], [7.049152, 2.916313, 6.996172], [6.713216, 1.401269, 9.470523], [3.449281, 9.508834, 0.029768], [2.798955, 7.947119, 2.380362], [2.100773, 6.396477, 4.681662], [3.20438, 9.63944, 7.262181], [2.437593, 8.090702, 9.612955], [4.026496, 6.621682, -0.119585], [3.256457, 5.063352, 2.223393], [2.627904, 3.506929, 4.611846], [3.644682, 6.749042, 7.128257], [2.959948, 5.189502, 9.47385], [4.294066, 3.625745, -0.12543], [3.729657, 2.134903, 2.304185], [3.283425, 0.575524, 4.760286], [4.245484, 3.885783, 6.982729], [3.855555, 2.34971, 9.407893], [4.757662, 0.722823, -0.00985], [4.427869, -0.787547, 2.476723], [3.911581, -2.347984, 4.882447], [4.964054, 0.968661, 7.095156], [4.536697, -0.504497, 9.566093], [1.635874, 4.622456, -0.14191], [0.974385, 3.108289, 2.252696], [0.479703, 1.557047, 4.700611], [1.46013, 4.84502, 6.997486], [0.985822, 3.290968, 9.374741], [1.976895, 1.670809, -0.06], [1.607707, 0.185661, 2.426658], [1.147045, -1.37688, 4.861128], [2.148916, 1.942065, 7.034358], [1.796268, 0.449545, 9.524241], [-0.119884, -0.229359, 0.051087], [-0.481329, -1.759689, 2.497388], [-1.054846, -3.310868, 4.868741], [0.041889, -0.005602, 7.15793], [-0.491264, -1.48645, 9.598611], [11.458241, 22.560345, 11.916326], [12.7046, 20.777087, 14.09673], [11.435458, 22.573698, 16.327078], [12.716687, 20.775911, 18.570579], [11.450229, 22.581866, 20.766012], [14.000908, 21.676745, 11.9235], [15.266997, 19.878382, 14.082867], [14.001281, 21.676563, 16.328036], [15.286285, 19.878086, 18.550862], [14.005309, 21.666971, 20.755725], [8.828878, 20.791306, 11.914469], [10.112247, 18.980165, 14.063508], [8.849294, 20.779029, 16.323075], [10.13423, 18.981999, 18.532526], [8.845448, 20.754845, 20.765283], [11.386688, 19.906078, 11.898957], [12.676116, 18.084113, 14.044885], [11.4141, 19.880977, 16.312554], [12.696685, 18.084414, 18.512761], [11.417848, 19.847684, 20.757868], [13.958076, 19.018062, 11.873326], [15.244131, 17.187372, 14.025736], [13.980614, 18.981303, 16.297739], [15.258794, 17.18593, 18.495929], [13.996922, 18.944922, 20.727618], [8.820416, 18.119255, 11.840643], [10.097685, 16.288365, 14.008213], [8.83021, 18.081255, 16.281728], [10.102958, 16.287383, 18.488837], [8.853449, 18.053081, 20.698396], [11.397386, 17.21343, 11.822516], [12.668582, 15.388793, 14.005222], [11.395269, 17.18266, 16.269586], [12.663093, 15.388956, 18.489303], [11.416562, 17.168247, 20.680663], [13.958349, 16.303535, 11.830879], [15.240196, 14.488645, 14.017222], [13.960022, 16.285061, 16.262403], [15.224751, 14.491032, 18.495774], [13.965333, 16.282581, 20.668609], [8.793566, 15.388907, 11.82877], [10.093094, 13.591479, 14.032347], [8.808394, 15.387724, 16.260923], [10.071238, 13.593741, 18.510964], [8.79068, 15.398856, 20.66937], [11.356136, 14.474402, 11.81653], [12.660008, 12.694931, 14.049694], [11.373731, 14.490457, 16.266229], [12.636195, 12.696014, 18.532175], [11.338714, 14.515251, 20.684703], [13.937732, 13.561156, 11.829856], [15.225295, 11.79684, 14.0706], [13.93931, 13.592738, 16.277243], [15.202481, 11.798626, 18.551189], [13.901915, 13.628074, 20.702711], [8.808027, 12.655769, 11.856667], [10.072497, 10.899782, 14.08877], [8.789205, 12.69473, 16.291727], [10.054376, 10.902029, 18.566993], [8.761071, 12.737482, 20.723952], [11.389666, 11.761511, 11.880261], [12.63564, 10.002121, 14.098268], [11.356682, 11.796446, 16.30711], [12.62643, 10.002731, 18.58134], [11.347835, 11.836388, 20.750307], [6.240834, 10.873304, 11.898438], [7.478998, 9.103437, 14.100772], [6.205829, 10.898675, 16.319677], [7.480876, 9.102853, 18.584556], [6.216274, 10.923506, 20.771433]]}, "relaxed_by_dft_angstrom": {"symbols": ["Au", "Au", "Au", "Au", "Au", "Au", "Au", "Au", "Au", "Au", "Au", "Au", "Au", "Au", "Au", "Au", "Au", "Au", "Au", "Au", "Au", "Au", "Au", "Au", "Au", "Au", "Au", "Au", "Au", "Au", "Au", "Au", "Au", "Au", "Au", "Au", "Au", "Au", "Au", "Au", "Au", "Au", "Au", "Au", "Au", "Au", "Au", "Au", "Au", "Au", "Au", "Au", "Au", "Au", "Au", "Au", "Au", "Au", "Au", "Au", "Au", "Au", "Au", "Au", "Au", "Mo", "Mo", "Mo", "Mo", "Mo", "Mo", "Mo", "Mo", "Mo", "Mo", "Mo", "Mo", "Mo", "Mo", "Mo", "Mo", "Mo", "Mo", "Mo", "Mo", "Mo", "Mo", "Mo", "Mo", "Mo", "Mo", "Mo", "Mo", "Mo", "Mo", "Mo", "Mo", "Mo", "Mo", "Mo", "Mo", "Mo", "Mo", "Mo", "Mo", "Mo", "Mo", "Mo", "Mo", "Mo", "Mo", "Mo", "Mo", "Mo", "Mo", "Mo", "Mo", "Mo", "Mo", "Mo", "Mo", "Mo", "Mo", "Mo", "Mo", "Mo", "Mo", "Mo", "Mo", "Mo", "Mo", "Mo", "Mo", "Mo", "Mo"], "cell": [[7.717223, 0.0, 0.0], [2.664263, 12.572344, 0.0], [0.689845, -1.855631, 23.107435]], "positions": [[8.289839, 10.466621, 0.091591], [7.718887, 8.900094, 2.445162], [7.082236, 7.346428, 4.750643], [8.189522, 10.617203, 7.206505], [7.521263, 9.069399, 9.579479], [8.997478, 7.620561, -0.050326], [8.246251, 6.02928, 2.284637], [7.60357, 4.47385, 4.636566], [8.651942, 7.705907, 7.170663], [7.908882, 6.120892, 9.508613], [5.4204, 11.412186, 0.100709], [4.945726, 9.85697, 2.478971], [4.338435, 8.301217, 4.803111], [5.446896, 11.590683, 7.175433], [4.84841, 10.068498, 9.57623], [6.245392, 8.57017, -0.011136], [5.512743, 6.991461, 2.329954], [4.852916, 5.436243, 4.654086], [5.922856, 8.669796, 7.206881], [5.174803, 7.080084, 9.543961], [6.664637, 5.641881, -0.09556], [5.977788, 4.085864, 2.268257], [5.420073, 2.532769, 4.670773], [6.436855, 5.794265, 7.055483], [5.829323, 4.225399, 9.406824], [6.988061, 2.652693, -0.061191], [6.532034, 1.163373, 2.3829], [6.066611, -0.40256, 4.797515], [7.06315, 2.910164, 7.008819], [6.699522, 1.386601, 9.457839], [3.435875, 9.518042, 0.039353], [2.7643, 7.948406, 2.389041], [2.107879, 6.393889, 4.695611], [3.199761, 9.641513, 7.218776], [2.480406, 8.069274, 9.569354], [3.984757, 6.640522, -0.079033], [3.252699, 5.060477, 2.264468], [2.646567, 3.505865, 4.64281], [3.677914, 6.747251, 7.114864], [2.981516, 5.175482, 9.461958], [4.296282, 3.642701, -0.084635], [3.754392, 2.136641, 2.334516], [3.278919, 0.57497, 4.755522], [4.269714, 3.87845, 6.996788], [3.850383, 2.334238, 9.403045], [4.774941, 0.73596, 0.00846], [4.415625, -0.780028, 2.465333], [3.892094, -2.347985, 4.84561], [4.951898, 0.965103, 7.081589], [4.521868, -0.522811, 9.533214], [1.620521, 4.642637, -0.097129], [0.997448, 3.11149, 2.293173], [0.487512, 1.55608, 4.711388], [1.490022, 4.839923, 7.011743], [0.985103, 3.278737, 9.378049], [1.997362, 1.686875, -0.030357], [1.610351, 0.193394, 2.429895], [1.126874, -1.377264, 4.830759], [2.150894, 1.936592, 7.036806], [1.77882, 0.434455, 9.499718], [-0.109356, -0.214926, 0.060222], [-0.502845, -1.751166, 2.483627], [-1.072257, -3.312033, 4.837104], [0.018953, -0.005923, 7.130977], [-0.494663, -1.505119, 9.558998], [11.452231, 22.56279, 11.895637], [12.704649, 20.778805, 14.0876], [11.435604, 22.575002, 16.319264], [12.716468, 20.774843, 18.56003], [11.448595, 22.585007, 20.748954], [14.001409, 21.678366, 11.899652], [15.267311, 19.882072, 14.076186], [14.001041, 21.676519, 16.320116], [15.284478, 19.874975, 18.547403], [14.006833, 21.66976, 20.740716], [8.834343, 20.793254, 11.891842], [10.112328, 18.985189, 14.060645], [8.848689, 20.778321, 16.316087], [10.131057, 18.978245, 18.534652], [8.848968, 20.757352, 20.747606], [11.392086, 19.907143, 11.880386], [12.675366, 18.088678, 14.046805], [11.413596, 19.880302, 16.308012], [12.693451, 18.081549, 18.519367], [11.418568, 19.850839, 20.746144], [13.961912, 19.015988, 11.865349], [15.241544, 17.19015, 14.034359], [13.979641, 18.982104, 16.297032], [15.256108, 17.184678, 18.505525], [13.995257, 18.9477, 20.730439], [8.820295, 18.115725, 11.848566], [10.095368, 16.2887, 14.023043], [8.828858, 18.083658, 16.285503], [10.101491, 16.288241, 18.498887], [8.850673, 18.053315, 20.714752], [11.393678, 17.209863, 11.840879], [12.668173, 15.386908, 14.020792], [11.394139, 17.185709, 16.276211], [12.663702, 15.391733, 18.498422], [11.413078, 17.16631, 20.702067], [13.955871, 16.29928, 11.847082], [15.239817, 14.485601, 14.028698], [13.958836, 16.28764, 16.270571], [15.226936, 14.495267, 18.503349], [13.965464, 16.280758, 20.691996], [8.795901, 15.38488, 11.84598], [10.091218, 13.586285, 14.039052], [8.806915, 15.389204, 16.269609], [10.074255, 13.59868, 18.515924], [8.796721, 15.395979, 20.690771], [11.360512, 14.469909, 11.832873], [12.657033, 12.689551, 14.051279], [11.372556, 14.490932, 16.273628], [12.638912, 12.701637, 18.532718], [11.349453, 14.511753, 20.700634], [13.938945, 13.559768, 11.836768], [15.221777, 11.792533, 14.067814], [13.938794, 13.593261, 16.281869], [15.204177, 11.80491, 18.546887], [13.911619, 13.626065, 20.713835], [8.804729, 12.655622, 11.854447], [10.069155, 10.895758, 14.082641], [8.78884, 12.695778, 16.292811], [10.054337, 10.906852, 18.557415], [8.768885, 12.735241, 20.729067], [11.382919, 11.761895, 11.870353], [12.632897, 9.999329, 14.090284], [11.356272, 11.798203, 16.304131], [12.625039, 10.005882, 18.566859], [11.351137, 11.834842, 20.746964], [6.232181, 10.874967, 11.884127], [7.478093, 9.102912, 14.091652], [6.2056, 10.900748, 16.31348], [7.480423, 9.104239, 18.568879], [6.214797, 10.92615, 20.757684]]}}], "run_times": ["r²SCAN equation of state in the DFT code, 2 runs (1 atoms): 13 to 14 s each on 16 vCPUs (Intel Xeon).", "search for the joint's structure with the learned potential PET-OMat (135 atoms): 55 s on 16 vCPUs (Intel Xeon).", "r²SCAN relaxation (135 atoms): 573 s on 60 vCPUs (AMD EPYC).", "r²SCAN energy of the strained crystal, 4 runs (1 atoms): 11 to 64 s each on 16 vCPUs (AMD EPYC, Intel Xeon).", "r²SCAN relaxation, 2 runs (8 atoms): 24 to 48 s each on 16 vCPUs (Intel Xeon)."]}